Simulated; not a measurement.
{"formula": "K3SbS4", "space_group": "Cmc2_1", "property": "relaxed structure and ground state", "method": {"name": "PBE+D3", "program": "dft", "in_general": "The crystal is relaxed with density functional theory in a plane-wave PAW code, using PBE+D3, with spin. That is PBE, a GGA functional, with the D3(BJ) correction for dispersion forces. DFT starts from a learned potential's guess (PET-MAD or PET-OMat) where that lies near the starting structure, and from the starting structure too where the guess goes far. A few collinear magnetic orders are tried wherever a moment survives, and the relaxation keeps the starting symmetry unless such an order lowers it. All this is at 0 K, for perfectly ordered crystals, without zero-point energy, spin–orbit coupling or a Hubbard U."}, "structure": {"cell": {"a": 10.566, "b": 11.172, "c": 7.627}, "sites": [["K", "4a", 0, 0.2058, 0], ["K", "8b", 0.2256, 0.4724, 0.01], ["Sb", "4a", 0, 0.2545, 0.5011], ["S", "4a", 0, 0.0682, 0.3518], ["S", "4a", 0, 0.4132, 0.2948], ["S", "8b", 0.1823, 0.2687, 0.6795]], "relaxed_in": "PBE+D3", "starting_structure": "a measured one from the Crystallography Open Database", "before_relaxation": {"space_group": "Cmc2_1", "cell": {"a": 10.712, "b": 11.289, "c": 7.705}, "sites": [["K", "4a", 0, 0.2007, 0], ["K", "8b", 0.2232, 0.4699, 0.0078], ["Sb", "4a", 0, 0.2547, 0.4996], ["S", "4a", 0, 0.071, 0.3553], ["S", "4a", 0, 0.4091, 0.2957], ["S", "8b", 0.1778, 0.2692, 0.6748]]}}, "values": {"volume_Å3_per_atom": 28.13, "density_g_per_cm3": 2.71, "formation_energy_eV_per_atom": -0.96, "band_gap_eV": 2.19, "least_direct_gap_eV": 2.19, "magnetic_order": "none"}, "measured": ["Measured at an unlisted temperature: a = 10.712 Å, b = 11.289 Å and c = 7.705 Å (Bensch and Dürichen, Zeitschrift für Kristallographie - New Crystal Structures 212, 95, 1997; COD 8103946). The relaxed volume is 3.4% smaller. In the measured cell, the relaxed fractional coordinates put every atom within 0.06 Å of its measured place."], "notes_on_the_results": {"notes": ["Relaxed K₃SbS₄: space group Cmc2_1, 16 atoms in the primitive cell, 28.13 Å³ per atom, 2.71 g/cm³", "Neighbours: K1 has 7 S at 3.09 to 3.64 Å. K2 has 6 S at 3.14 to 3.43 Å [1 more S at 4.04 Å]. Sb has 4 S (2 at 2.36 and 2 at 2.37 Å) [SbS₄ tetrahedron]. S1 has 1 Sb at 2.37 Å and 4 K (1 at 3.09, 2 at 3.17 and 1 at 3.26 Å). S2 has 1 Sb at 2.37 Å and 5 K (2 at 3.16, 1 at 3.23 and 2 at 3.29 Å). S3 has 1 Sb at 2.36 Å and 5 K at 3.14 to 3.64 Å. The shortest K–K distance is 3.82 Å and K–Sb 3.84 Å.", "Formation energy: −0.960 eV per atom, from bcc K (space group Im-3m), rhombohedral Sb (space group R-3m) and orthorhombic S₈ (space group Fddd).", "Magnetism: no moments survive from a start with parallel spins.", "Band gap (PBE+D3): 2.19 eV, direct, at Γ."]}, "run_times": {"this_calculation": ["PBE+D3 single point, 2 runs (16 atoms): 12 s (3×3×3 k-mesh, spin-polarised) and 14 s (96 k-points) on 4 vCPUs (AMD EPYC).", "PBE+D3 relaxation (16 atoms, 3×3×3 k-mesh, 6 steps): 12 s on 4 vCPUs (AMD EPYC).", "PBE+D3 single point with band energies, 2 runs (16 atoms, 3×3×3 k-mesh): 7 s (bands at 4 k-points) and 14 s (bands at 33 k-points) on 4 vCPUs (AMD EPYC).", "s-dftd3, D3 dispersion energies at several volumes (16 atoms): 2 s on 4 vCPUs (AMD EPYC).", "Together these used 4.1 vCPU-minutes."]}}